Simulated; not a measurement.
{"formula": "Sr2Mn2Cu15", "space_group": "R-3m", "property": "altermagnetism and spin splitting", "method": {"name": "r²SCAN", "program": "dft", "known_error": "Its classing of a given order agreed with a second analysis for all 137 antiferromagnets in our tests, so it is as sure as the calculated order and structure."}, "notes": ["These values belong to the calculated collinear order, which may well not be the real one, and another order would have others.", "The remaining notes are on the crystal's structure and ground state.", "r²SCAN can give a metal moments that are too large, or that the real one lacks, and can choose the wrong order."], "values": {"is_altermagnet": false, "largest_spin_moment_within_a_sphere_μB": 3.8}, "structure": {"cell": {"a": 8.652, "c": 12.688}, "sites": [["Sr", "6c", 0, 0, 0.3473], ["Mn", "6c", 0, 0, 0.0961], ["Cu", "9d", 0.5, 0, 0.5], ["Cu", "18f", 0.2888, 0, 0], ["Cu", "18h", 0.1634, 0.8366, 0.176]], "relaxed_in": "r²SCAN", "starting_structure": "a calculated one from the Alexandria database"}, "ground_state": {"method": "r²SCAN", "program": "dft", "energy_above_hull_meV_per_atom": 29, "magnetic_order": "antiferromagnetic"}, "notes_on_the_results": {"notes": ["In the calculated order, spins are opposed in all of the Mn–Mn pairs at 2.44 Å. The real crystal's pattern can be another.", "It isn't an altermagnet, since an inversion takes one spin's atoms to the other's, which makes the two spins' bands the same at every k-point. None of the orders that were searched is one."]}}